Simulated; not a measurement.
{"fragment": "cyclo[C(CH2CH3)(O)CHCCCH]", "formula": "C7H7O", "face": "Ir(100)", "about": "Part of a network of reactions for the thermal atomic layer deposition of Ir on itself. The slab was cut from the crystal at rev-vdW-DF2's lattice (a = 3.859 Å), and is 7.7 Å thick, with its lowest 60% of atoms held. In rev-vdW-DF2 its surface energy is 22% above that of the lowest face that was tried, (111). In rev-vdW-DF2's tests of this slab with Cl, CO and an adatom, a finer k-mesh than the energies' moved an energy of adsorption by up to 0.009 eV (0.5%), a wider cell (where the site was the same) by 0.02 eV (0.9%), and more held layers by 0.06 eV (3.3%), where the percentages are of those energies' mean size. This face is as it was cut. A real clean Ir(100) takes on a denser, nearly hexagonal top layer, which many adsorbates undo, and which wasn't calculated.", "method": "Plane-wave PAW DFT. rev-vdW-DF2 made the structures and vibrations, from starts that learned potentials proposed, and r²SCAN+rVV10, optB88-vdW and RPBE are single points on those structures. optB88-vdW is close kin to rev-vdW-DF2, so their agreement shows little, and RPBE has no dispersion, so it binds large fragments too weakly. A star marks what is adsorbed. Each fragment is alone in its cell on a clean face, where a film that grows is crowded and rough. Energies are electronic, with no zero-point energy unless they say so. The slab is Ir80, with its lowest 48 atoms held, in a cell of 1.19 nm² by 27.5 Å, with a dipole correction. Its k-mesh is 2×2 shifted for structures and 3×3 shifted for energies, which are extrapolated from a Gaussian smearing of 0.2 eV. Each energy had a search for lower electronic states. rev-vdW-DF2's also tested for a magnet, and the other methods have spin only where it found one. Free molecules and solids were relaxed in rev-vdW-DF2 too, in cells and meshes of their own, and each method has one cutoff for them and the slab. Atoms count as bonded within 1.22 times the sum of their covalent radii plus 0.1 Å, and hollows of different stacking aren't told apart. Wavenumbers are with the slab held still, so by the reduced mass the stretch of a bond to one of its atoms is too low, by up to about half where that atom is much the lighter.", "search": "The learned potential PET-MAD relaxed 112 starts, which were made by docking it at random sites. It then tried 96 changes to the lowest. Another learned potential relaxed 144 more starts. DFT relaxed 2 of the proposed structures.", "known_errors": ["Against 9 binding energies of H, O and small molecules on Ru, Rh and Ir, derived from measurements, the mean absolute error was 0.33 eV (29% of the mean size) in rev-vdW-DF2, 0.49 (43%) in r²SCAN+rVV10, 0.33 (29%) in optB88-vdW and 0.29 (25%) in RPBE. In rev-vdW-DF2, all of them were too strong. RPBE's error is mostly that of NH₃ and two alkanes, which it binds too weakly or not at all. In rev-vdW-DF2, 7 differences between them of over 0.2 eV (0.61 on average) were 25% off, and 100% had the right sign. So rev-vdW-DF2 missed our pass mark (0.2 eV and 25%, with differences under 50% off and 85% right in sign). Trends between faces are barely tested. No measured case had a halogen, a precursor or a large ligand, or was on Mo or a compound.", "A random 75 early fragments were searched again, about three times as hard and from another seed. In rev-vdW-DF2 that found a state over 0.1 eV lower (3% of a mean formation energy) in 6 of them, by at most 0.8 eV. The larger ones among them had had about 50 to 65 starts on PET-MAD, where later ones have 112."], "first_starts_that_became_something_else_on_PET-MAD": {"[CH3][CH2][C]12[CH][C][C][CH]1[O]2*": 7, "CH3CH2C(O)CHCCCH*": 5}, "formation_energy_eV": {"reaction": "7 CH4(g) + H2O(g) → cyclo[C(CH2CH3)(O)CHCCCH]* + 11.5 H2(g)", "rev-vdW-DF2": 6.4, "r²SCAN+rVV10": 7.07, "optB88-vdW": 6.49, "RPBE": 9.16, "range": "2.76 eV, 38% of their mean size (0.67 eV without RPBE)", "signs": "agree"}, "in_rev-vdW-DF2": {"bonded": "O to 2 Ir; C to 1 Ir (×2); C to 2 Ir (×2)", "bonds_to_the_slab_Å": {"O9–Ir(s)": [2.18, 2.18], "C10–Ir(s)": [2.1], "C12–Ir(s)": [2.07, 2.16], "C13–Ir(s)": [2.06, 2.17], "C14–Ir(s)": [2.09]}, "own_bonds_Å": {"C1–C5": 1.53, "C5–C8": 1.53, "C8–O9": 1.52, "C8–C10": 1.55, "C10–C12": 1.47, "C12–C13": 1.46, "C8–C14": 1.55, "C13–C14": 1.47}, "bader_charge_e": -0.9, "bader_charges_e": {"C1": 0.03, "C5": 0.06, "C8": 0.38, "O9": -0.86, "C10": -0.1, "C12": -0.23, "C13": -0.23, "C14": -0.1}, "work_function_eV": {"clean": 5.81, "with_it": 5.04}, "d_band_centre_of_the_bonded_atoms_when_clean_eV": -2.02, "largest_move_of_a_slab_atom_Å": 0.14, "wavenumbers_cm-1": "81 93 145 190 221 259 286 311 367 442 461 499 518 550 622 638 695 776 784 791 856 863 937 978 991 1054 1062 1078 1122 1183 1198 1242 1266 1314 1365 1417 1447 1453 2921 2952 2962 3015 3032 3063 3077", "structure_Å": "C1 0.00 0.00 4.33; H2 0.01 0.93 3.75; H3 -0.08 0.25 5.39; H4 0.97 -0.50 4.18; C5 -1.17 -0.89 3.91; H6 -2.12 -0.36 4.09; H7 -1.19 -1.81 4.50; C8 -1.15 -1.30 2.44; O9 -1.16 0.02 1.67; C10 -2.36 -2.20 2.06; H11 -3.30 -2.08 2.61; C12 -1.89 -3.47 1.50; C13 -0.43 -3.47 1.50; C14 0.05 -2.20 2.05; H15 0.99 -2.10 2.59; Ir(s) -2.56 0.56 0.09; Ir(s) 0.24 0.56 0.09; Ir(s) -2.59 -2.10 -0.02; Ir(s) -2.56 -4.87 0.13; Ir(s) 0.27 -2.10 -0.03; Ir(s) 0.23 -4.87 0.13"}, "run_times": ["a search for a fragment's poses with the learned potential PET-MAD (95 atoms): 679 s on 16 vCPUs (Intel Xeon).", "relaxations with a learned potential, and not DFT (95 atoms): 12 s on one shared H100.", "rev-vdW-DF2 relaxation of a slab, 3 runs (80 to 95 atoms): 58 to 198 s each on 16 vCPUs (AMD EPYC, Intel Xeon).", "rev-vdW-DF2 single point on a slab, with a search for lower electronic states, 3 runs (80 to 95 atoms): 70 to 650 s each on 16 vCPUs (AMD EPYC, Intel Xeon).", "r²SCAN+rVV10 single point on a slab, with a search for lower electronic states, 2 runs (80 to 95 atoms): 261 to 593 s each on 16 vCPUs (AMD EPYC, Intel Xeon).", "optB88-vdW single point on a slab, with a search for lower electronic states, 2 runs (80 to 95 atoms): 65 to 149 s each on 16 vCPUs (AMD EPYC, Intel Xeon).", "RPBE single point on a slab, with a search for lower electronic states, 2 runs (80 to 95 atoms): 49 to 151 s each on 16 vCPUs (AMD EPYC, Intel Xeon).", "rev-vdW-DF2 force constants of an adsorbate by finite differences in the DFT code, 3 runs (95 atoms): 834 to 4,398 s each on 16 vCPUs (AMD EPYC, Intel Xeon)."]}